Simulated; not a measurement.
{"formula": "Pb3(AsO4)2", "space_group": "P2_1/c", "property": "band gap", "method": {"name": "HSE06, without phonons or spin–orbit coupling, but for the values that name the coupling", "program": "dft", "known_error": "In our tests on 56 compounds of Tl, Pb or Bi, HSE06 without spin–orbit coupling missed the measured gap by 0.5 eV on average, and was usually too wide."}, "notes": ["HSE06's band edges were sought on its k-mesh, at points where the ground state's bands lie at or near their edges, and where its own levels pointed to a narrower gap. So a place that symmetry doesn't fix is usually taken from those bands, and is only rough.", "The change that spin–orbit coupling makes to the gap is from HSE06 made self-consistent with it.", "In our tests on 16 gaps under 4 eV, HSE06 with the coupling was 0.2 eV narrower than measured on average, and it can be 1 eV narrower in an ionic crystal.", "Coordinates of k are in the reciprocal axes of the conventional cell."], "values": {"band_gap_eV": 4.72, "gap_type": "indirect, but nearly direct", "valence_top_at": "zone-boundary point k = (0.5, 0.5, 0)", "conduction_bottom_at": "near k = (0.5, 0.41, 0)", "least_direct_gap_eV": 4.74, "least_direct_gap_at": "near k = (0.5, 0.44, 0)", "band_gap_with_spin_orbit_eV": 4.42, "least_direct_gap_with_spin_orbit_eV": 4.44}, "structure": {"cell": {"a": 7.511, "b": 6.221, "c": 9.434, "beta": 114.78}, "sites": [["Pb", "2a", 0, 0, 0], ["Pb", "4e", 0.3776, 0.0882, 0.7873], ["As", "4e", 0.2028, 0.5181, 0.9026], ["O", "4e", 0.0359, 0.0354, 0.7203], ["O", "4e", 0.255, 0.201, 0.5233], ["O", "4e", 0.2799, 0.7378, 0.0162], ["O", "4e", 0.3195, 0.0306, 0.2844]], "relaxed_in": "r²SCAN", "starting_structure": "a measured one from the Crystallography Open Database"}, "ground_state": {"method": "r²SCAN", "program": "dft", "energy_above_hull_meV_per_atom": 0, "band_gap_eV": 3.93, "band_gap_with_spin_orbit_eV": 3.64, "magnetic_order": "none"}, "notes_on_the_results": {"notes": ["At their nearest, the two edges' k-points lie 0.09 Å⁻¹ apart."]}, "run_times": {"this_property": ["HSE06 single point with band energies, 2 runs (26 atoms): 38 s (12 k-points, bands at 3 k-points) and 53 s (18 k-points, bands at 10 k-points) on 16 vCPUs (AMD EPYC).", "HSE06+SOC single point with band energies (26 atoms, 12 k-points, bands at 3 k-points): 2.6 min on 32 vCPUs (AMD EPYC).", "Together these used 1.8 vCPU-hours."]}}